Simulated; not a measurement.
{"formula": "CsXeF7", "space_group": "P2_13", "property": "Raman spectrum", "method": {"name": "harmonic modes at Γ, from force constants, Born charges and Raman tensors by perturbation theory in r²SCAN, with Placzek's formula for a powder's areas at 532 nm and 300 K, off resonance", "program": "The DFT code, with our own scripts for the modes, their symmetries and their areas", "known_error": "In our tests on 40 insulators, half of 110 measured Raman lines were met within 1.4%, and nine in ten within 7%; the line of largest area was the one that is measured strongest in 8 of 10 crystals (whose spectra we took from memory), and no efficiency was set against a measured one."}, "notes": ["Strongest means of largest area. Widths aren't calculated, and a narrow line may stand taller.", "Only a few kinds of bond are examined in naming a mode's motion, so it may also stretch others.", "Stability away from Γ wasn't calculated.", "The values leave out spin–orbit coupling.", "The remaining notes are on the crystal's structure and ground state.", "The gap of a halide in r²SCAN is typically 25 to 35% too narrow, by our tests.", "With spin–orbit coupling a gap in r²SCAN is usually too narrow, so it needn't be nearer the real one than the gap without."], "caution": "The crystal's structure or ground state is in some doubt; see the notes after the results.", "structure": {"cell": {"a": 8.523}, "sites": [["Cs", "4a", 0.1008, 0.1008, 0.1008], ["Xe", "4a", 0.4024, 0.4024, 0.4024], ["F", "4a", 0.5432, 0.5432, 0.5432], ["F", "12b", 0.0868, 0.8208, 0.8464], ["F", "12b", 0.1082, 0.6986, 0.113]], "relaxed_in": "r²SCAN", "starting_structure": "a calculated one from the Materials Project"}, "values": {"lines_allowed_by_symmetry": 44, "strongest_line_cm-1": 544, "strongest_line_percent_of_area": 41, "strongest_line_efficiency_1e-9_per_cm_per_sr": 210, "total_efficiency_1e-9_per_cm_per_sr": 510, "lines": [{"frequency_cm-1": 36, "symmetry": "E", "area_percent_of_strongest": null, "kinetic_energy_and_motion": "Xe 44%, F 42%; shifts XeF₇ groups"}, {"frequency_cm-1": 40, "symmetry": "T", "area_percent_of_strongest": null, "kinetic_energy_and_motion": "Cs 39%, Xe 31%, F 30%"}, {"frequency_cm-1": 42, "symmetry": "A", "area_percent_of_strongest": null, "kinetic_energy_and_motion": "Cs 52%, F 28%, Xe 20%"}, {"frequency_cm-1": 43, "symmetry": "T", "area_percent_of_strongest": null, "kinetic_energy_and_motion": "Cs 65%, F 32%"}, {"frequency_cm-1": 45, "symmetry": "T", "area_percent_of_strongest": null, "kinetic_energy_and_motion": "F 52%, Xe 32%, Cs 15%; shifts XeF₇ groups"}, {"frequency_cm-1": 48, "symmetry": "E", "area_percent_of_strongest": null, "kinetic_energy_and_motion": "Cs 74%, F 21%"}, {"frequency_cm-1": 56, "symmetry": "T", "area_percent_of_strongest": 2, "kinetic_energy_and_motion": "Cs 52%, F 34%"}, {"frequency_cm-1": 56, "symmetry": "A", "area_percent_of_strongest": "<1", "kinetic_energy_and_motion": "Cs 43%, F 30%, Xe 27%; shifts XeF₇ groups"}, {"frequency_cm-1": 61, "symmetry": "T", "area_percent_of_strongest": 1, "kinetic_energy_and_motion": "F 47%, Cs 38%, Xe 15%"}, {"frequency_cm-1": 66, "symmetry": "E", "area_percent_of_strongest": 2, "kinetic_energy_and_motion": "F 88%; turns XeF₇ groups"}, {"frequency_cm-1": 68, "symmetry": "T", "area_percent_of_strongest": "<1", "kinetic_energy_and_motion": "F 61%, Cs 34%"}, {"frequency_cm-1": 75, "symmetry": "T", "area_percent_of_strongest": "<1", "kinetic_energy_and_motion": "F 80%, Cs 16%; turns XeF₇ groups"}, {"frequency_cm-1": 82, "symmetry": "A", "area_percent_of_strongest": 1, "kinetic_energy_and_motion": "F 95%; turns XeF₇ groups"}, {"frequency_cm-1": 85, "symmetry": "T", "area_percent_of_strongest": "<1", "kinetic_energy_and_motion": "F 92%; turns XeF₇ groups"}, {"frequency_cm-1": 88, "symmetry": "E", "area_percent_of_strongest": 6, "kinetic_energy_and_motion": "F 96%; bends XeF₇ groups"}, {"frequency_cm-1": 103, "symmetry": "T", "area_percent_of_strongest": 3, "kinetic_energy_and_motion": "F 90%; bends XeF₇ groups"}, {"frequency_cm-1": 110, "symmetry": "T", "area_percent_of_strongest": 12, "kinetic_energy_and_motion": "F 95%; bends XeF₇ groups"}, {"frequency_cm-1": 206, "symmetry": "T", "area_percent_of_strongest": 2, "kinetic_energy_and_motion": "F 89%; bends XeF₇ groups"}, {"frequency_cm-1": 214, "symmetry": "T", "area_percent_of_strongest": 7, "kinetic_energy_and_motion": "F 85%; bends XeF₇ groups"}, {"frequency_cm-1": 217, "symmetry": "E", "area_percent_of_strongest": 2, "kinetic_energy_and_motion": "F 87%; bends XeF₇ groups"}, {"frequency_cm-1": 240, "symmetry": "T", "area_percent_of_strongest": "<1", "kinetic_energy_and_motion": "F 100%; bends XeF₇ groups"}, {"frequency_cm-1": 244, "symmetry": "A", "area_percent_of_strongest": "<1", "kinetic_energy_and_motion": "F 100%; bends XeF₇ groups"}, {"frequency_cm-1": 264, "symmetry": "T", "area_percent_of_strongest": "<1", "kinetic_energy_and_motion": "F 90%; bends XeF₇ groups"}, {"frequency_cm-1": 267, "symmetry": "A", "area_percent_of_strongest": "<1", "kinetic_energy_and_motion": "F 85%; bends XeF₇ groups"}, {"frequency_cm-1": 267, "symmetry": "T", "area_percent_of_strongest": "<1", "kinetic_energy_and_motion": "F 97%; bends XeF₇ groups"}, {"frequency_cm-1": 268, "symmetry": "E", "area_percent_of_strongest": 6, "kinetic_energy_and_motion": "F 99%; bends XeF₇ groups"}, {"frequency_cm-1": 272, "symmetry": "T", "area_percent_of_strongest": 4, "kinetic_energy_and_motion": "F 98%; bends XeF₇ groups"}, {"frequency_cm-1": 297, "symmetry": "T", "area_percent_of_strongest": 6, "kinetic_energy_and_motion": "F 100%; bends XeF₇ groups"}, {"frequency_cm-1": 302, "symmetry": "A", "area_percent_of_strongest": "<1", "kinetic_energy_and_motion": "F 99%; bends XeF₇ groups"}, {"frequency_cm-1": 329, "symmetry": "T", "area_percent_of_strongest": "<1", "kinetic_energy_and_motion": "F 99%; bends XeF₇ groups"}, {"frequency_cm-1": 329, "symmetry": "E", "area_percent_of_strongest": 4, "kinetic_energy_and_motion": "F 98%; bends XeF₇ groups"}, {"frequency_cm-1": 333, "symmetry": "T", "area_percent_of_strongest": 10, "kinetic_energy_and_motion": "F 99%; bends XeF₇ groups"}, {"frequency_cm-1": 384, "symmetry": "A", "area_percent_of_strongest": "<1", "kinetic_energy_and_motion": "F 86%; stretches Xe–F antisymmetrically"}, {"frequency_cm-1": 390, "symmetry": "T", "area_percent_of_strongest": 7, "kinetic_energy_and_motion": "F 88%; stretches Xe–F antisymmetrically"}, {"frequency_cm-1": 438, "symmetry": "E", "area_percent_of_strongest": 31, "kinetic_energy_and_motion": "F 90%; stretches Xe–F antisymmetrically"}, {"frequency_cm-1": 438, "symmetry": "T", "area_percent_of_strongest": 8, "kinetic_energy_and_motion": "F 91%; stretches Xe–F antisymmetrically"}, {"frequency_cm-1": 464, "symmetry": "T", "area_percent_of_strongest": 14, "kinetic_energy_and_motion": "F 99%; stretches Xe–F antisymmetrically"}, {"frequency_cm-1": 475, "symmetry": "T", "area_percent_of_strongest": "<1", "kinetic_energy_and_motion": "F 75%, Xe 25%; stretches Xe–F antisymmetrically"}, {"frequency_cm-1": 477, "symmetry": "A", "area_percent_of_strongest": "<1", "kinetic_energy_and_motion": "F 80%, Xe 20%; stretches Xe–F antisymmetrically"}, {"frequency_cm-1": 485, "symmetry": "E", "area_percent_of_strongest": 12, "kinetic_energy_and_motion": "F 77%, Xe 23%; stretches Xe–F antisymmetrically"}, {"frequency_cm-1": 503, "symmetry": "T", "area_percent_of_strongest": "<1", "kinetic_energy_and_motion": "F 77%, Xe 23%; stretches Xe–F antisymmetrically"}, {"frequency_cm-1": 516, "symmetry": "T", "area_percent_of_strongest": "<1", "kinetic_energy_and_motion": "F 72%, Xe 28%; stretches Xe–F antisymmetrically"}, {"frequency_cm-1": 544, "symmetry": "A", "area_percent_of_strongest": 100, "kinetic_energy_and_motion": "F 98%; stretches Xe–F symmetrically"}, {"frequency_cm-1": 547, "symmetry": "T", "area_percent_of_strongest": "<1", "kinetic_energy_and_motion": "F 95%; stretches Xe–F symmetrically"}], "optical_modes_by_where_symmetry_allows_them": {"Raman": "9A + 9E", "Raman and infrared": "26T"}, "mean_electronic_permittivity": 2.43}, "ground_state": {"method": "r²SCAN", "program": "dft", "energy_above_hull_meV_per_atom": 0, "magnetic_order": "none"}, "notes_on_the_results": {"notes": ["Its lines under 50 cm⁻¹ aren't counted among the strongest, in the shares or in the efficiencies. They lie close to the laser's own line, and their areas go nearly as the inverse square of an unsure frequency. As calculated, and in percent of the strongest line above 50 cm⁻¹, those areas are under 1 at 36, under 1 at 40, under 1 at 42, 11 at 43, 5 at 45 and 7 at 48 cm⁻¹.", "In the vibration at 544 cm⁻¹, with the largest move of an atom taken as 0.1 Å, the first-order changes of length include +0.06 to +0.11 Å for Xe–F (1.96 to 2.08 Å long, and changing most at 1.96) and −0.06 to −0.03 Å for Cs–F (3.13 to 3.45 Å long, and changing most at 3.23).", "For the three strongest lines above 50 cm⁻¹, the sites with at least 15% of the kinetic energy are: F2 (50%) and F3 (40%) in the A line at 544 cm⁻¹; F3 (66%) and F2 (24%) in the E line at 438 cm⁻¹; F2 (57%) and F3 (42%) in the T line at 464 cm⁻¹. An element's sites are numbered in the structure's order.", "Polar modes are given at their transverse frequencies, with only the Raman area that is scattered within about 15 cm⁻¹ of those. Their longitudinal and oblique waves scatter at other frequencies, up to 568 cm⁻¹, and are left out of the lines, the total and the shares.", "The remaining notes are on the crystal's structure and ground state.", "The ground state's band edges weren't searched for again with spin–orbit coupling, so its gap with that may be too wide."]}, "run_times": {"this_property": ["r²SCAN DFPT Γ-point phonons, permittivity and Born charges with their ground state (36 atoms, 3×3×3 k-mesh, further k-points of its own for the field's response): 4.2 min on 16 vCPUs (Intel Xeon).", "r²SCAN DFPT Raman tensors and χ⁽²⁾ with their ground state (36 atoms, 2×2×2 k-mesh, further k-points of its own for the field's response): 95 s on 16 vCPUs (Intel Xeon).", "Together these used 92 vCPU-minutes."]}}